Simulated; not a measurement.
{"formula": "W3MoTe2Se2S4", "space_group": "P3m1", "property": "orbital make-up of the electronic states", "method": {"name": "r²SCAN+rVV10, with Löwdin's projections of the states", "program": "our DFT code", "known_error": "In our tests on 61 crystals, our DFT code and VASP agreed within 0.05 eV on a centre and 1 point on a share nine times in ten, but another choice of orbitals often changes a share by 10 to 60% of itself, and typically moves a centre by 0.1 eV, or by 0.3 for an early metal's d and 0.7 for a metal's p."}, "notes": ["Our DFT code projects the states on free atoms' orbitals, made orthogonal by Löwdin's method, and our own script averages over energy, so counts and shares are approximate.", "A shell's centre is the mean energy of the middle 80% of its filled states, over all its element's atoms, and its marks are the means around their 10% and 90% points. Its count includes its share of the bonds, so a formally empty shell has one too.", "Energies are from the Fermi level, and states are counted down to −17 eV. A shell may have gaps between its marks, so its centre is a mean and needn't be a level. Weight in a distant band can pull a mark far out, and the centre too.", "Densities of states are of both spins, and are converged to about 5%, except beside narrow peaks and in dips. Those at the Fermi level are averaged over about 0.1 eV, so beside a steep edge they take in its tail.", "The rest of the states lies in shells that aren't named, such as most elements' outer s, or in no orbital, as between the atoms. Most metals' empty p shells aren't projected on, so their neighbours' counts and shares take in part of that weight.", "These states are calculated without spin–orbit coupling, which would split Se 4p, Te 5p and W 5d."], "caution": "The crystal's structure or ground state is in some doubt; see the notes after the results.", "structure": {"cell": {"a": 3.287, "c": 26.172}, "sites": [["W", "1a", 0, 0, 0], ["W", "1a", 0, 0, 0.4989], ["W", "1b", "1/3", "2/3", 0.7422], ["Mo", "1b", "1/3", "2/3", 0.2565], ["Te", "1b", "1/3", "2/3", 0.0729], ["Te", "1b", "1/3", "2/3", 0.9272], ["Se", "1b", "1/3", "2/3", 0.4351], ["Se", "1b", "1/3", "2/3", 0.5627], ["S", "1a", 0, 0, 0.1983], ["S", "1a", 0, 0, 0.3145], ["S", "1a", 0, 0, 0.6839], ["S", "1a", 0, 0, 0.8005]], "relaxed_in": "r²SCAN+rVV10", "starting_structure": "a calculated one from the Alexandria database"}, "values": {"filled_shells": {"W 5d": {"electrons_per_atom": 5.0, "centre_eV": -3.54, "lower_mark_eV": null, "upper_mark_eV": -1.0}, "Mo 4d": {"electrons_per_atom": 5.1, "centre_eV": -4.18, "lower_mark_eV": null, "upper_mark_eV": -1.8}, "Te 5s": {"electrons_per_atom": 1.8, "centre_eV": -11.59, "lower_mark_eV": -13.5, "upper_mark_eV": -5.6}, "Te 5p": {"electrons_per_atom": 4.1, "centre_eV": -3.65, "lower_mark_eV": -6.9, "upper_mark_eV": -0.8}, "Se 4p": {"electrons_per_atom": 4.2, "centre_eV": -4.03, "lower_mark_eV": -6.5, "upper_mark_eV": -1.8}, "S 3p": {"electrons_per_atom": 4.3, "centre_eV": -4.7, "lower_mark_eV": -6.9, "upper_mark_eV": -2.6}}, "states_at_the_fermi_level_per_eV_per_atom": 0.061, "mean_states_per_eV_per_atom_in_ranges_from_the_fermi_level": {"−1.5 to 0 eV": 0.29, "−0.3 to 0 eV": 0.091, "0 to 0.3 eV": 0.047, "0 to 1.5 eV": 0.48}, "shares_at_the_fermi_level_percent": {"Te 5p": 54, "Mo 4d": 28, "W 5d": 10, "S 3p": 4, "the rest": 5}, "states_at_the_fermi_level_per_eV_per_atom_of_its_element": {"W 5d": 0.024, "Mo 4d": 0.2, "Te 5s": 0.0, "Te 5p": 0.2, "Se 4p": 0.0, "S 3p": 0.007}}, "ground_state": {"method": "r²SCAN+rVV10", "program": "our DFT code", "energy_above_hull_meV_per_atom": 94, "magnetic_order": "none"}, "notes_on_the_results": {"notes": ["Part of W 5d lies far down, among the s bands, which pull its lower mark down to −8.6 eV, so that isn't given as a value.", "Part of Mo 4d lies far down, among the s bands, which pull its lower mark down to −9.2 eV, so that isn't given as a value.", "Within 1.5 eV of the Fermi level the density of states, per eV and atom and averaged over about 0.1 eV, is highest (1.08) at +1.40 eV. Within 1.5 eV of the Fermi level it is lowest (0.037) at +0.05 eV.", "The remaining notes are on the crystal's structure and ground state.", "Another structure of this formula, one from the Materials Project in space group P3m1 too but with its atoms arranged differently, lies 35 meV per atom below the crystal.", "The ground state's bands, in r²SCAN+rVV10, touch or overlap only slightly, and that functional can close a real gap."]}, "run_times": {"this_property": ["Our DFT code, r²SCAN+rVV10 single point with density of states (12 atoms, 432 k-points, 1,587-point k-mesh for the density of states): 52 s on 16 vCPUs (AMD EPYC)."]}}